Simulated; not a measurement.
{"formula": "HgCd3S4", "space_group": "Pmn2_1", "property": "infrared spectrum", "method": {"name": "r²SCAN+rVV10, from the harmonic vibrations at Γ and the Born charges, with the response to a field in r²SCAN", "program": "dft", "known_error": "In our tests of r²SCAN on 200 measured infrared and Raman lines of 41 crystals, half of the frequencies were within 1.6% and nine in ten within 7%, soft ones worst, but no intensity was compared with a measurement."}, "notes": ["By symmetry, the optical modes are 10A2, seen in Raman spectra alone; and 13A1 + 9B1 + 13B2, seen in both Raman and infrared spectra.", "Only a few kinds of bond are examined in naming a mode's motion, so it may also stretch others.", "The lines are at their harmonic, transverse frequencies. Stability away from Γ wasn't calculated. Intensities are areas, averaged over directions and for a mole of the formula as it's written. A relative one has the largest as 100, and is null where symmetry forbids the line. Brackets give the direction of the field that is absorbed. Only the main shares of the kinetic energy are given.", "The values leave out spin–orbit coupling.", "The remaining notes are on the crystal's structure and ground state.", "Without spin–orbit coupling, a narrow gap in r²SCAN+rVV10 of a compound of Sb, Te, Hg or Tl can be too wide as well as too narrow."], "caution": "Some of these results are doubtful; see the notes after them.", "structure": {"cell": {"a": 8.297, "b": 7.186, "c": 6.758}, "sites": [["Hg", "2a", 0, 0.1666, 0], ["Cd", "2a", 0, 0.8337, 0.4994], ["Cd", "4b", 0.2501, 0.3333, 0.4993], ["S", "2a", 0, 0.1667, 0.3787], ["S", "2a", 0, 0.8311, 0.8747], ["S", "4b", 0.2483, 0.6657, 0.3747]], "relaxed_in": "r²SCAN+rVV10", "starting_structure": "a calculated one from the Alexandria database"}, "values": {"infrared_active_lines": 35, "strongest_line_cm-1": 217, "its_intensity_km_per_mol": 804, "total_intensity_km_per_mol": 2372, "highest_polar_longitudinal_frequency_cm-1": 300, "lines": [{"frequency_cm-1": 27, "symmetry": "A2", "relative_intensity": null, "raman_active": true, "kinetic_energy": "Hg 69%, Cd 21%"}, {"frequency_cm-1": 30, "symmetry": "A1 (∥ c)", "relative_intensity": 0, "raman_active": true, "kinetic_energy": "Hg 66%, Cd 24%"}, {"frequency_cm-1": 37, "symmetry": "A2", "relative_intensity": null, "raman_active": true, "kinetic_energy": "Cd 82%, S 17%"}, {"frequency_cm-1": 37, "symmetry": "B1 (∥ a)", "relative_intensity": 0, "raman_active": true, "kinetic_energy": "Cd 46%, Hg 44%"}, {"frequency_cm-1": 38, "symmetry": "B2 (∥ b)", "relative_intensity": 0, "raman_active": true, "kinetic_energy": "Hg 81%"}, {"frequency_cm-1": 46, "symmetry": "A1 (∥ c)", "relative_intensity": 0, "raman_active": true, "kinetic_energy": "Cd 49%, Hg 42%"}, {"frequency_cm-1": 48, "symmetry": "B2 (∥ b)", "relative_intensity": 0, "raman_active": true, "kinetic_energy": "Hg 49%, Cd 43%"}, {"frequency_cm-1": 49, "symmetry": "A1 (∥ c)", "relative_intensity": 0, "raman_active": true, "kinetic_energy": "Cd 59%, Hg 29%"}, {"frequency_cm-1": 55, "symmetry": "A2", "relative_intensity": null, "raman_active": true, "kinetic_energy": "Cd 85%"}, {"frequency_cm-1": 57, "symmetry": "B1 (∥ a)", "relative_intensity": 0, "raman_active": true, "kinetic_energy": "Cd 86%"}, {"frequency_cm-1": 58, "symmetry": "B2 (∥ b)", "relative_intensity": 0, "raman_active": true, "kinetic_energy": "Cd 86%"}, {"frequency_cm-1": 63, "symmetry": "A2", "relative_intensity": null, "raman_active": true, "kinetic_energy": "Cd 85%"}, {"frequency_cm-1": 65, "symmetry": "B1 (∥ a)", "relative_intensity": 0, "raman_active": true, "kinetic_energy": "Cd 85%"}, {"frequency_cm-1": 68, "symmetry": "A1 (∥ c)", "relative_intensity": 0, "raman_active": true, "kinetic_energy": "Cd 89%"}, {"frequency_cm-1": 107, "symmetry": "A2", "relative_intensity": null, "raman_active": true, "kinetic_energy": "Cd 73%, Hg 20%"}, {"frequency_cm-1": 112, "symmetry": "B2 (∥ b)", "relative_intensity": 0, "raman_active": true, "kinetic_energy": "Cd 79%"}, {"frequency_cm-1": 119, "symmetry": "B2 (∥ b)", "relative_intensity": 0, "raman_active": true, "kinetic_energy": "Cd 82%"}, {"frequency_cm-1": 124, "symmetry": "B1 (∥ a)", "relative_intensity": 0, "raman_active": true, "kinetic_energy": "Cd 82%, Hg 15%"}, {"frequency_cm-1": 127, "symmetry": "B2 (∥ b)", "relative_intensity": 0, "raman_active": true, "kinetic_energy": "Cd 90%"}, {"frequency_cm-1": 127, "symmetry": "A1 (∥ c)", "relative_intensity": 0, "raman_active": true, "kinetic_energy": "Cd 86%"}, {"frequency_cm-1": 130, "symmetry": "A1 (∥ c)", "relative_intensity": 0, "raman_active": true, "kinetic_energy": "Cd 85%"}, {"frequency_cm-1": 217, "symmetry": "A1 (∥ c)", "relative_intensity": 100, "raman_active": true, "kinetic_energy": "S 79%, Cd 19%", "motion": "stretches Cd–S"}, {"frequency_cm-1": 221, "symmetry": "B1 (∥ a)", "relative_intensity": 90, "raman_active": true, "kinetic_energy": "S 80%, Cd 17%", "motion": "stretches Cd–S and Hg–S"}, {"frequency_cm-1": 222, "symmetry": "B2 (∥ b)", "relative_intensity": 91, "raman_active": true, "kinetic_energy": "S 80%, Cd 17%", "motion": "stretches Cd–S and Hg–S"}, {"frequency_cm-1": 232, "symmetry": "A2", "relative_intensity": null, "raman_active": true, "kinetic_energy": "S 89%", "motion": "stretches Hg–S"}, {"frequency_cm-1": 237, "symmetry": "A1 (∥ c)", "relative_intensity": 0, "raman_active": true, "kinetic_energy": "S 87%", "motion": "stretches Hg–S and Cd–S"}, {"frequency_cm-1": 242, "symmetry": "B2 (∥ b)", "relative_intensity": 0, "raman_active": true, "kinetic_energy": "S 90%", "motion": "stretches Hg–S and Cd–S"}, {"frequency_cm-1": 255, "symmetry": "A2", "relative_intensity": null, "raman_active": true, "kinetic_energy": "S 83%, Cd 17%", "motion": "stretches Cd–S"}, {"frequency_cm-1": 260, "symmetry": "B2 (∥ b)", "relative_intensity": 2, "raman_active": true, "kinetic_energy": "S 87%", "motion": "stretches Cd–S"}, {"frequency_cm-1": 260, "symmetry": "A2", "relative_intensity": null, "raman_active": true, "kinetic_energy": "S 87%", "motion": "stretches Cd–S"}, {"frequency_cm-1": 264, "symmetry": "A1 (∥ c)", "relative_intensity": 0, "raman_active": true, "kinetic_energy": "S 90%", "motion": "stretches Cd–S"}, {"frequency_cm-1": 265, "symmetry": "B1 (∥ a)", "relative_intensity": 3, "raman_active": true, "kinetic_energy": "S 89%", "motion": "stretches Cd–S"}, {"frequency_cm-1": 272, "symmetry": "A1 (∥ c)", "relative_intensity": 0, "raman_active": true, "kinetic_energy": "S 96%", "motion": "stretches Hg–S and Cd–S"}, {"frequency_cm-1": 273, "symmetry": "B1 (∥ a)", "relative_intensity": 2, "raman_active": true, "kinetic_energy": "S 90%", "motion": "stretches Cd–S"}, {"frequency_cm-1": 275, "symmetry": "B2 (∥ b)", "relative_intensity": 0, "raman_active": true, "kinetic_energy": "S 92%", "motion": "stretches Cd–S and Hg–S"}, {"frequency_cm-1": 276, "symmetry": "A2", "relative_intensity": null, "raman_active": true, "kinetic_energy": "S 91%", "motion": "stretches Cd–S"}, {"frequency_cm-1": 278, "symmetry": "A1 (∥ c)", "relative_intensity": 0, "raman_active": true, "kinetic_energy": "S 97%", "motion": "stretches Cd–S"}, {"frequency_cm-1": 279, "symmetry": "B1 (∥ a)", "relative_intensity": 0, "raman_active": true, "kinetic_energy": "S 95%", "motion": "stretches Cd–S"}, {"frequency_cm-1": 285, "symmetry": "A1 (∥ c)", "relative_intensity": 1, "raman_active": true, "kinetic_energy": "S 92%", "motion": "stretches Cd–S"}, {"frequency_cm-1": 288, "symmetry": "B2 (∥ b)", "relative_intensity": 0, "raman_active": true, "kinetic_energy": "S 94%", "motion": "stretches Cd–S"}, {"frequency_cm-1": 290, "symmetry": "B1 (∥ a)", "relative_intensity": 0, "raman_active": true, "kinetic_energy": "S 91%", "motion": "stretches Cd–S"}, {"frequency_cm-1": 293, "symmetry": "B2 (∥ b)", "relative_intensity": 1, "raman_active": true, "kinetic_energy": "S 92%", "motion": "stretches Cd–S"}, {"frequency_cm-1": 299, "symmetry": "A1 (∥ c)", "relative_intensity": 0, "raman_active": true, "kinetic_energy": "S 94%", "motion": "stretches Cd–S"}, {"frequency_cm-1": 299, "symmetry": "B2 (∥ b)", "relative_intensity": 0, "raman_active": true, "kinetic_energy": "S 97%", "motion": "stretches Cd–S"}, {"frequency_cm-1": 299, "symmetry": "A2", "relative_intensity": null, "raman_active": true, "kinetic_energy": "S 92%", "motion": "stretches Cd–S"}]}, "ground_state": {"method": "r²SCAN+rVV10", "program": "dft", "energy_above_hull_meV_per_atom": 13, "magnetic_order": "none"}, "notes_on_the_results": {"notes": ["The second strongest line, at 222 cm⁻¹, is 91% as strong as the strongest, so a small error could make them change places.", "The Born charges, as means over directions and each element's atoms, are 2.53 for Hg, 2.20 for Cd and −2.28 for S."]}, "run_times": {"this_property": ["r²SCAN+rVV10 finite-difference Γ-point phonons with their ground state (16 atoms, 72 k-points): 4.5 min on 16 vCPUs (AMD EPYC).", "r²SCAN DFPT permittivity and Born charges with their ground state (16 atoms, 72 k-points, 336-point k-mesh for the density and further k-points of its own for the field's response): 2.8 min on 16 vCPUs (AMD EPYC).", "Together these used 1.9 vCPU-hours."]}}